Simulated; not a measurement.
{"formula": "SrAg8In3", "space_group": "R3m", "property": "optical response and colour of a metal", "method": {"name": "r²SCAN", "program": "dft", "known_error": "In our tests on 21 metals, its reflectance near 633 nm missed the measured one by 4 percentage points in the median, but by 19 to 28 in copper, TiN and AuAl₂, and in an earlier test by 38 in VN."}, "notes": ["The spectrum is that of independent particles, without local fields or spin–orbit coupling. The free electrons' damping isn't calculated, but taken as 0.1 eV. The transitions between bands are smeared by 0.1 eV, and their lifetimes, which would smooth peaks and dips, are left out.", "A reflectance is a flat surface's at normal incidence, and the colour is that of its mirror reflection in daylight. They and ε are means over polarisations. The film is free-standing and has that mean ε, and the sunlight is AM1.5G. The sphere is far smaller than the wavelength, and a value for a range is a mean over photon energy.", "r²SCAN puts the filled d bands of Ag too high, so any transitions from them begin too low, in a true metal by some tenths of an eV.", "The lowest plasmon is taken as the first energy at which ε₁ rises through zero with an ε₂ under 2, or under 5 if that zero is sharp. The strongest peak of energy loss can lie far higher. Over 8 eV ε₁ often grazes zero, so the plasmon can be many eV wide, and another zero could have counted. Its energy hasn't been tested against measurement."], "values": {"unscreened_plasma_energy_of_free_electrons_eV": 4.8, "least_unscreened_plasma_energy_over_polarisations_eV": 4.32, "polarisation_of_plasmon_and_onset": "across c", "lowest_plasmon_eV": 9.39, "interband_onset_eV": null, "reflectance_percent": {"450 nm": 68, "550 nm": 74, "633 nm": 75, "650 nm": 74}, "permittivity_at_633_nm": {"ε1": -18, "ε2": 18}, "interband_ε2": {"0.5 eV": 132, "0.75 eV": 62, "1 eV": 31, "1.25 eV": 27, "1.5 eV": 26, "2 eV": 16, "3 eV": 6.8, "5 eV": 2.9}, "plasmonic_quality_−ε1/ε2_at_633_nm": 0.99, "colour_CIELAB": {"L*": 89, "a*": -1, "b*": 4, "C*": 5}, "sunlight_absorbed_by_an_opaque_piece_percent": 24, "daylight_through_a_10_nm_film_percent": 27, "width_of_hyperbolic_range_eV": 0.0, "absorption_of_a_small_sphere_in_water_um2_per_um3": {"400 to 700 nm": 19, "700 to 1350 nm": 3.4}, "mean_interband_ε2_from_800_to_2500_nm": 46}, "structure": {"cell": {"a": 5.565, "c": 27.958}, "sites": [["Sr", "3a", 0, 0, 0], ["Ag", "3a", 0, 0, 0.1872], ["Ag", "3a", 0, 0, 0.6873], ["Ag", "9b", 0.1657, 0.8343, 0.7721], ["Ag", "9b", 0.1676, 0.8324, 0.2684], ["In", "3a", 0, 0, 0.385], ["In", "3a", 0, 0, 0.501], ["In", "3a", 0, 0, 0.8719]], "relaxed_in": "r²SCAN", "starting_structure": "a calculated one from the Alexandria database"}, "ground_state": {"method": "r²SCAN", "program": "dft", "energy_above_hull_meV_per_atom": 90, "magnetic_order": "none"}, "notes_on_the_results": {"notes": ["The free electrons' plasma energy is 4.80 eV (5.0 across c and 4.3 along c). The plasmon is given for light polarised across c, where the crystal conducts best. With the transitions between bands, the lowest plasmon lies at 9.39 eV, where that polarisation's ε₁ rises through zero and ε₂, with the free electrons' part, is 1.2.", "For light polarised across c, the ε₂ of the transitions between bands is already over 1 at 0.3 eV, the lowest energy that is looked at, so no onset is given. A clear window, in which it stays under 1 just above the plasmon, is looked for only where the plasmon lies under 5 eV.", "At 633 nm, depending on the polarisation, it reflects 76% across c and 73% along c, a contrast of 3 points.", "Between 0.5 and 5 eV, a small sphere of it in water absorbs with its most prominent peak at 4.95 eV, where its cross-section for each volume is 147 μm² per μm³ and ε is −2.4 + 3.1i for the polarisation that absorbs most. The sphere's plasmon needs ε₁ near −3.5 and a small ε₂."]}, "run_times": {"this_property": ["r²SCAN single point with independent-particle optics (12 atoms, 256 k-points, 179 bands, k·p interpolation between the k-points): 2.7 min on 4 vCPUs (Intel Xeon)."]}}